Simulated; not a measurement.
{"formula": "GaAlO3", "space_group": "C2/m", "property": "band gap", "method": {"name": "HSE06, without phonons or spin–orbit coupling, but for the values that name the coupling", "program": "dft"}, "notes": ["Coordinates of k are in the reciprocal axes of the conventional cell."], "structure": {"cell": {"a": 12.003, "b": 2.954, "c": 5.724, "beta": 104.26}, "sites": [["Ga", "4i", 0.0915, 0, 0.2969], ["Al", "4i", 0.3399, 0, 0.1816], ["O", "4i", 0.1651, 0, 0.6174], ["O", "4i", 0.1751, 0, 0.0611], ["O", "4i", 0.4988, 0, 0.2409]], "relaxed_in": "r²SCAN", "starting_structure": "an ordered model of a disordered alloy, made by putting other elements into a structure from the Materials Project or the Crystallography Open Database and relaxing it with the learned potential PET-OMat"}, "values": {"band_gap_eV": 5.14, "gap_type": "indirect", "valence_top_at": "zone-boundary point k = (1, 0, −0.5)", "conduction_bottom_at": "Γ", "least_direct_gap_eV": 5.21, "least_direct_gap_at": "Γ", "band_gap_with_spin_orbit_eV": 5.14}, "measured": ["Measured on AlGaO3 (alloy, R-3c): band gap 6.45 eV (film, XPS energy-loss onset)."], "ground_state": {"method": "r²SCAN", "program": "dft", "energy_above_hull_meV_per_atom": 2, "band_gap_eV": 3.99, "magnetic_order": "none"}, "notes_on_the_results": {"notes": ["Spin–orbit coupling doesn't change the gap in r²SCAN on this structure, and so is taken not to change HSE06's."], "on_the_method": {"known_error": "In our tests on crystals other than halides to which it gave 4 to 6 eV, HSE06 missed 14 measured band gaps by 0.4 eV on average, nearly always too narrow, and 28 edges of absorption by as much, either way."}}, "run_times": {"this_property": ["HSE06 single point with band energies (10 atoms, 80 k-points, bands at 3 k-points): 8 s on 16 vCPUs (AMD EPYC).", "r²SCAN+SOC single point with band energies (10 atoms, 96 k-points, with a search for the band edges over many further k-points): 9 s on 16 vCPUs (AMD EPYC).", "Together these used 4.5 vCPU-minutes.", "Of these, the runs added for a study of the band edges with spin–orbit coupling (methods run: r²SCAN+SOC) used 2.4 vCPU-minutes.", "A calculation may also rest on runs that weren't added for it."]}}